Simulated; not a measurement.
{"formula": "LaScNiP2", "space_group": "P6_3mc", "property": "electric field gradients and quadrupole couplings", "method": {"name": "r²SCAN", "program": "our DFT code", "known_error": "In our tests on 74 crystals, 83 quadrupole couplings of various elements lay typically 10% from the measured ones, and within 25% four times in five, though small ones can be far off."}, "notes": ["The gradients are for atoms at rest. Vzz is the tensor's principal value of largest size. A coupling is the size of eQVzz/h, for the isotope's tabulated quadrupole moment Q (Stone, IAEA, INDC(NDS)-0833, 2021). A site's number counts its element's sites in the structure's order.", "The gradient at Ni is less sure than the known error says. In our repeats of gradients over 0.3 × 10²¹ V/m² that passed our other checks, our DFT code's and VASP's sizes differed by over a quarter at 17 of 48 sites of Ni and 12 of 44 of Ir, against 4% of all others."], "caution": "Some of these results are doubtful; see the notes after them.", "structure": {"cell": {"a": 4.024, "c": 13.57}, "sites": [["La", "2b", "1/3", "2/3", 0], ["Sc", "2b", "1/3", "2/3", 0.2651], ["Ni", "2a", 0, 0, 0.1748], ["P", "2a", 0, 0, 0.357], ["P", "2b", "1/3", "2/3", 0.6381]], "relaxed_in": "r²SCAN", "starting_structure": "a calculated one, made by putting other elements into a structure from the Materials Project or the Crystallography Open Database and relaxing it with the learned potential PET-OMat"}, "values": {"sites": {"La": {"Vzz_1e21_V_per_m2": -2.7, "asymmetry": 0.0, "isotope": "139La", "quadrupole_coupling_size_MHz": 13.4, "highest_NQR_line_MHz": 2.88}, "Sc": {"Vzz_1e21_V_per_m2": 0.7, "asymmetry": 0.0, "Vzz_axis": "along c", "isotope": "45Sc", "quadrupole_coupling_size_MHz": 3.7, "highest_NQR_line_MHz": 0.793}, "Ni": {"Vzz_1e21_V_per_m2": 0.89, "asymmetry": 0.0, "isotope": "61Ni", "quadrupole_coupling_size_MHz": 3.5, "highest_NQR_line_MHz": 1.75}, "P1": {"Vzz_1e21_V_per_m2": 3.44, "asymmetry": 0.0}, "P2": {"Vzz_1e21_V_per_m2": -1.94, "asymmetry": 0.0}}}, "ground_state": {"method": "r²SCAN", "program": "our DFT code", "energy_above_hull_meV_per_atom": 7, "magnetic_order": "none"}, "notes_on_the_results": {"notes": ["At La, Ni, P1 and P2, a coarser mesh of k-points may change the gradient by up to a quarter, or by 0.04 × 10²¹ V/m² where it is small.", "The remaining notes are on the crystal's structure and ground state.", "The ground state's bands, in r²SCAN, touch or overlap only slightly, and that functional can close a real gap."]}, "run_times": {"this_property": ["Our DFT code, r²SCAN single point with electric field gradients (10 atoms, 2,400 k-points): 23 s on 16 vCPUs (AMD EPYC).", "Our DFT code, r²SCAN single point with electric field gradients (10 atoms, 1,280 k-points): 45 s on 4 vCPUs (AMD EPYC).", "Together these used 9.1 vCPU-minutes."]}}